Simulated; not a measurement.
{"formula": "BaSrTi2O6", "space_group": "P4/mmm", "property": "pair of antisites", "of": {"defect": "Ba and Sr on each other's sites", "charge": 0}, "method": {"name": "r²SCAN supercell, relaxed in a fixed cell", "program": "dft", "known_error": "It wasn't checked against measurement; in seven tests a larger cell changed it by up to 0.34 eV, and may change it by more where the two atoms aren't neighbours or leave their sites."}, "notes": ["Two nearby atoms of unlike elements, from among Ba, Sr and Ti, were exchanged in a supercell of 80 atoms that repeats every 11.2 Å, and all atoms were relaxed in the fixed cell.", "Only the neutral defect was calculated, though in a crystal with a gap a charged one may cost less.", "The remaining notes are on the crystal's structure and ground state.", "The gap in r²SCAN is typically 20 to 30% too narrow, by our tests."], "structure": {"cell": {"a": 3.951, "c": 7.899}, "sites": [["Ba", "1a", 0, 0, 0], ["Sr", "1b", 0, 0, 0.5], ["Ti", "2h", 0.5, 0.5, 0.2551], ["O", "1c", 0.5, 0.5, 0], ["O", "1d", 0.5, 0.5, 0.5], ["O", "4i", 0, 0.5, 0.2583]], "relaxed_in": "r²SCAN", "starting_structure": "a calculated one from the Alexandria database"}, "values": {"energy_to_exchange_two_nearby_atoms_eV": 0.14}, "ground_state": {"method": "r²SCAN", "program": "dft", "energy_above_hull_meV_per_atom": 5, "magnetic_order": "none"}, "notes_on_the_results": {"notes": ["The cheapest pair is Ba–Sr (3.95 Å), whose exchange takes 0.14 eV.", "The mean distance to the atoms that were nearest to each site goes from 2.82 to 2.79 Å with Sr on Ba's site (12 O) and from 2.76 to 2.80 Å with Ba on Sr's site (12 O).", "The crystal's gap in r²SCAN is 2.21 eV, and the swap leaves no level deep in it, and no free electrons or holes.", "A learned potential (PET-OMat) gave DFT its first guess. It finds the crystal itself ready to distort, which may be its own error, so it didn't look for other minima, and one may be lower. Further pairs were relaxed only with that potential, which puts Sr–Ti (3.40 Å) and Ba–Ti (3.44 Å) higher, though it can misrank them."]}, "run_times": {"this_property": ["The learned potential PET-OMat, relaxations of a supercell with an antisite pair (80 atoms, 3 defect positions): 60 s on 16 vCPUs (Intel Xeon).", "r²SCAN relaxation in a fixed cell, 2 runs (80 atoms, 2×2×2 k-mesh): 17 s (3 steps) and 26 s (5 steps) on 16 vCPUs (AMD EPYC).", "r²SCAN single point, 3 runs (80 atoms): from 24 s (16 k-points) to 33 s (2×2×2 k-mesh, spin-polarised) on 16 vCPUs (AMD EPYC), summing to 85 s.", "r²SCAN single point, 2 runs (10 atoms): 5 s (64 k-points) and 10 s (128 k-points) on 4 vCPUs (AMD EPYC).", "Together these used 51 vCPU-minutes.", "Its runs, timed or not, include those on the perfect crystal."]}}